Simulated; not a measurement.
{"formula": "LiTiP2O7", "space_group": "P2_1", "property": "spontaneous polarisation and its reversal", "method": {"name": "r²SCAN+U (U = 1.4 eV on Ti), by the Berry phase along a path from a relaxed non-polar structure, at 0 K", "program": "The DFT code, with our own scripts for that structure, the path, the branch and the barrier", "known_error": "The error of these figures isn't known, since our tests against measurement counted no such run."}, "notes": ["Of six far references that were found, DFT was given only the two that a learned potential, PET-OMat, chose after relaxing each itself. No value here is the potential's.", "References were sought only in the crystal's primitive cell. An antipolar order that needs a larger cell wasn't tried, and could lie far lower, even below the crystal.", "The search can miss a real ferroelectric, as in our tests it did NaNO₂, which reverses by turning its groups.", "The remaining notes are on the crystal's structure and ground state.", "r²SCAN+U can choose the wrong magnetic order, or give one to a crystal that really has none.", "A U can give moments to a compound with one d electron that really has none, as it does the metal SrVO₃, and VO₂, whose ions really pair."], "caution": "Some of these results are doubtful; see the notes after them.", "values": {"spontaneous_polarisation_μC_per_cm2": null, "switching_barrier_upper_bound_meV_per_atom": null, "polar_well_depth_upper_bound_meV_per_atom": null, "ideal_switching_field_upper_bound_MV_per_cm": null}, "structure": {"cell": {"a": 4.912, "b": 8.226, "c": 7.006, "beta": 108.48}, "sites": [["Li", "2a", 0.1714, 0, 0.1648], ["Ti", "2a", 0.2077, 0.3575, 0.2272], ["P", "2a", 0.2183, 0.068, 0.5818], ["P", "2a", 0.4062, 0.6785, 0.0295], ["O", "2a", 0.039, 0.5259, 0.3524], ["O", "2a", 0.1328, 0.1548, 0.3806], ["O", "2a", 0.1995, 0.8211, 0.9898], ["O", "2a", 0.2493, 0.5166, 0.0093], ["O", "2a", 0.3893, 0.182, 0.0946], ["O", "2a", 0.404, 0.2003, 0.7395], ["O", "2a", 0.4012, 0.9201, 0.5808]], "relaxed_in": "r²SCAN+U (U = 1.4 eV on Ti)", "starting_structure": "a calculated one from the Materials Project"}, "ground_state": {"method": "r²SCAN+U", "program": "dft", "energy_above_hull_meV_per_atom": 0, "magnetic_order": "ferromagnetic", "kind_of_order_is_decided_in_this_method": false}, "notes_on_the_results": {"notes": ["Those differ slightly, which adds to the error of any difference between the runs, and can by itself fail a check.", "This run failed a check, so its figures are only in these notes, as calculated, and aren't given as values. The route that was found is so long and so high that it says little of the crystal's own polarisation.", "The polarisation came out as 17.9 μC/cm², along +b. The polarisation is the change from the reference, a non-polar structure halfway to the reversed crystal, on the one branch that the Berry phase follows over 18 points of a path from there to the crystal, which are interpolated and not relaxed. It is the charge that this route carries, and one that moves other atoms, or turns whole molecules, can give another size or the opposite sign.", "Relaxed with its symmetry held, the reference has space group P-1, and came out 26.7 meV per atom above the crystal.", "With its own axes and origin, it has a = 4.906 Å, b = 6.891 Å, c = 8.238 Å, alpha = 92.01°, beta = 91.72° and gamma = 108.41°, with Li at 1a (0, 0, 0), Li at 1h (0.5, 0.5, 0.5), Ti at 1b (0, 0, 0.5), Ti at 1e (0.5, 0.5, 0), P at 2i (0.0467, 0.6533, 0.7723), P at 2i (0.3816, 0.7597, 0.3006), O at 2i (0.105, 0.3027, 0.0778), O at 2i (0.1327, 0.8318, 0.665), O at 2i (0.187, 0.5253, 0.3372), O at 2i (0.1947, 0.8952, 0.3208), O at 2i (0.2928, 0.5716, 0.811), O at 2i (0.3873, 0.2198, 0.5662) and O at 2i (0.4818, 0.7572, 0.1289).", "From the reference to the crystal, the crystal's sites move along the polarisation by Li +1.09, Ti −0.08, P1 −0.11, P2 +0.20, O1 −0.21, O2 +0.32, O3 +0.21, O4 +0.02, O5 −0.01, O6 −0.17 and O7 −0.16 Å, measured from the mean of the O atoms. The largest shift in any direction is 1.39 Å, of Li.", "Barrier to reversal: at most 268 meV per atom, at 39% of the way from the crystal to the reference. The points between the two are interpolated and not relaxed, so the hump may be far smaller or absent on a better path, and another route could be easier. Without the hump, the barrier would be the reference's own height.", "No switching field is given, since the polarisation, as interpolated over 16 even steps, grows only slowly along part of the path, or falls there.", "The path has a gap at every point that was calculated, and the reference's is 1.94 eV.", "Another reference, in space group P222_1, lies 393 meV per atom above the crystal. It gives no polarisation, since it came out with no gap, or one under 0.15 eV, which in a magnet may be a failing of the calculation.", "The search found only far references, which take a large shear, or a shift of over 1.2 Å for some atom or 0.56 Å as a root mean square. A real crystal may well not switch by so long a route.", "With a U this crystal's electrons have several states, which weren't searched again in the reference. That could therefore lie lower, so its energy, the well's depth and the field aren't given as values. Where a reference slides back into the crystal, it is relaxed again from a symmetric filling of the orbitals, which can leave it tens of meV per atom too high.", "The remaining notes are on the crystal's structure and ground state.", "The magnetic order is undecided, since the lowest states are too close to rank with confidence.", "The gap depends on the order: in r²SCAN+U and on the same k-points, another state, with opposed spins and no net moment, has a gap that is 0.12 eV wider."]}, "run_times": {"this_property": ["The learned potential PET-OMat, screening of polarisation-switching paths (22 atoms, 6 paths): 51 s on 4 vCPUs (AMD EPYC).", "r²SCAN+U relaxation, 4 runs (22 atoms): from 18 s (162 k-points, 7 steps) to 91 s (54 k-points, spin-polarised, 27 steps) on 16 vCPUs (AMD EPYC), summing to 4.0 min.", "r²SCAN+U single point, 2 runs (22 atoms): 15 s (392 k-points) and 40 s (160 k-points, spin-polarised) on 16 vCPUs (AMD EPYC).", "r²SCAN+U single point with band energies, 2 runs (22 atoms, 160 k-points, spin-polarised): 43 s (bands at 7 k-points) and 59 s (bands at 155 k-points) on 16 vCPUs (AMD EPYC).", "r²SCAN+U single point with Berry-phase polarisation, 18 runs (22 atoms, 96 k-points, spin-polarised): 20 to 51 s each on 16 vCPUs (AMD EPYC), summing to 11 min.", "r²SCAN+U single point with Berry-phase polarisation, 2 runs (22 atoms, 96 k-points, spin-polarised): 2.0 to 2.1 min each on 16 vCPUs (AMD EPYC).", "Together these used 5.9 vCPU-hours."]}}